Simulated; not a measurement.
{"material": "Fm-3m HoS(100) on Pm-3m Ni₃Ge(100)", "family": "joints between two conductors", "design": {"substrate": "Ni3Ge", "film": "HoS", "fit": 1}, "method": "One abrupt interface between two stoichiometric slabs in vacuum, at 0 K, with the film strained to the substrate. Indices are on the axes of each space group's standard setting. Each crystal was relaxed beforehand in r²SCAN+rVV10 in VASP. The learned potential PET-MAD ranked its faces and endings, and with D3 chose the arrangement, and but for magnetic metals and some other magnets set the film's thinning and inner displacements and each slab's far face, which DFT holds as they are. r²SCAN+rVV10 in our DFT code (PAW, 480 eV, dipole correction) relaxed up to 6 Å on each side of the interface, and the same atoms of each slab alone, for up to three pairs of endings. The values are those of the pair with the highest work of separation less the cost of its two cuts, which is the potential's less what the bare slabs gain in DFT.", "check_against_measurements": {"summary": "The works were compared with published values for 30 pairs. The 6 pairs of solid elements, whose values rest on estimated surface energies, were 0.27 J/m² off (root mean square), but the 24 of a metal on a carbide, nitride or boride, mostly measured as liquid drops and then raised by 28% (the median by which the solid metals' calculated surface energies exceed their liquids' measured surface tensions), were 1.3 J/m² too high on average, and their differences hardly beat predicting none (1.15 against 1.26 J/m²). The work functions of 41 faces, nearly all of elements, were 0.31 eV off, and 0.11 eV too low on average. Works between other compounds, and the distance, are unchecked. About a fifth of the library was added after this comparison: most of its magnets, ordered alloys and semimetals, every crystal of over 24 atoms, and those with Pr, Nd or a noble gas.", "properties": {"work of separation": {"bar": "missed, with an error in a change of 1.18 J/m², against a bar of 0.45 and 1.44 for predicting no change", "least_change_taken_as_resolved": "1.45 J/m²"}, "contact potential": {"bar": "missed, with an error in a change of 0.41 eV, against a bar of 0.30 and 0.82 for predicting no change", "least_change_taken_as_resolved": "0.45 eV"}}}, "warnings": ["The 4f electrons of Ho are held in the core, as for a trivalent atom, by pslibrary's PAW files with an added f projector that was set by agreement with VASP.", "Nothing tests how far the two crystals would react in time, or whether this interface could be grown. Other faces, endings or oxygen contents can give very different values."], "caution": "Some of these results are doubtful; see the notes after them.", "substrate": {"formula": "Ni3Ge", "space_group": "Pm-3m", "lattice_lengths_A": [3.523, 3.523, 3.523], "face": "(100)", "cells_in_the_ending": 1, "outer_planes_before_relaxing": "Ni₂, NiGe at 1.8 Å", "on_the_relaxed_bare_face": "each element's outermost atom lies at a depth of 0.0 Å for Ni and 1.6 Å for Ge", "bare_work_function_eV": 5.07}, "film": {"formula": "HoS", "space_group": "Fm-3m", "lattice_lengths_A": [5.457, 5.457, 5.457], "face": "(100)", "cells_in_the_ending": 1, "outer_planes_before_relaxing": "HoS, HoS at 2.7 Å", "on_the_relaxed_bare_face": "each element's outermost atom lies at a depth of 0.0 Å for S and 0.3 Å for Ho", "note": "The lattice lengths are the unstrained crystal's, and the bare levels the strained film's.", "bare_work_function_eV": 2.39}, "fit": "4 cells of HoS(100) on 5 of Ni₃Ge(100), with [01-1] along [012], in 62.1 Å² and 120 atoms; the film is strained by +2.1% and +2.1% in the plane and −0.3% along its normal", "values": {"work_of_separation_J_per_m2": 3.05, "shortest_distance_across_A": 2.3, "contact_potential_eV": -2.68}, "standard_errors": {}, "definitions": {"work_of_separation_J_per_m2": "The energy to part the interface into two relaxed slabs, with the film still strained.", "shortest_distance_across_A": "The shortest distance between an atom of the substrate and one of the film.", "contact_potential_eV": "The film's work function less the substrate's, on the bare faces that join."}, "search": ["the learned potential PET-MAD, with D3's dispersion, relaxed 32 placings of 2 pairs of endings, and has a work of separation of 2.90 J/m² for this one", "Ni₃Ge ends, before relaxing and in one cell of its face, in Ni₂, NiGe at 1.8 Å", "HoS ends, before relaxing and in one cell of its face, in HoS, HoS at 2.7 Å", "the potential has no spin, and was given Y in place of Ho"], "other_endings": ["in the same DFT with Ni₃Ge ending in NiGe, Ni₂ at 1.8 Å, which ranks 1.28 J/m² behind: contact potential −2.10 eV and work of separation 1.76 J/m², with a bare work function of 4.48 eV for Ni₃Ge and S–Ni nearest across (its joined cell's furthest atom, of Ho, moved 0.38 Å)"], "bonding": "shortest distance across 2.30 Å (S–Ni, the film's atom first); contacts within 1.17 times their covalent radii and 0.7 Å of both atoms' shortest: S–Ni 12.9 per nm² at 2.30–2.37 Å, Ho–Ni 16.1 per nm² at 2.44–2.77 Å", "structure": {"cell_A": [[3.523, 7.046, 0.0], [-7.046, 3.523, 0.0], [0.0, 0.0, 40.32]], "symbols": "Ni Ge Ni Ni Ni Ge Ni Ni Ni Ge Ni Ni Ni Ge Ni Ni Ni Ge Ni Ni Ni Ge Ni Ni Ni Ge Ni Ni Ni Ge Ni Ni Ni Ge Ni Ni Ni Ge Ni Ni Ni Ge Ni Ni Ni Ge Ni Ni Ni Ge Ni Ni Ni Ge Ni Ni Ni Ge Ni Ni Ni Ge Ni Ni Ni Ge Ni Ni Ni Ge Ni Ni Ni Ge Ni Ni Ni Ge Ni Ni Ho S Ho S Ho S Ho S Ho S Ho S Ho S Ho S Ho S Ho S Ho S Ho S Ho S Ho S Ho S Ho S Ho S Ho S Ho S Ho S", "substrate_atoms": 80, "positions_from_the_learned_potential_A": [[-1.76, 5.28, 7.39], [-3.52, 3.52, 7.4], [-3.52, 5.29, 9.11], [-1.76, 3.52, 9.11], [-1.76, 5.28, 10.87], [-3.52, 3.52, 10.89], [-3.52, 5.28, 12.62], [-1.76, 3.52, 12.62], [-1.76, 5.28, 14.39], [-3.52, 3.52, 14.39], [-3.53, 5.3, 16.15], [-1.77, 3.52, 16.15], [-1.76, 5.28, 17.97], [-3.51, 3.6, 17.88], [-3.57, 5.29, 19.68], [-1.77, 3.47, 19.68], [-1.76, 8.81, 7.39], [-3.52, 7.05, 7.4], [-3.52, 8.81, 9.11], [-1.76, 7.05, 9.11], [-1.76, 8.81, 10.87], [-3.52, 7.05, 10.89], [-3.52, 8.81, 12.62], [-1.76, 7.05, 12.62], [-1.76, 8.81, 14.39], [-3.52, 7.05, 14.39], [-3.53, 8.81, 16.1], [-1.75, 7.05, 16.14], [-1.87, 8.87, 17.86], [-3.44, 7.03, 17.88], [-3.55, 8.75, 19.73], [-1.75, 7.1, 19.69], [-5.28, 5.28, 7.39], [-7.05, 3.52, 7.4], [-0.0, 1.76, 9.11], [-5.29, 3.52, 9.11], [-5.29, 5.28, 10.87], [3.52, 7.05, 10.89], [0.0, 1.76, 12.62], [-5.28, 3.52, 12.62], [-5.28, 5.28, 14.39], [0.0, 0.0, 14.39], [0.01, 1.76, 16.1], [-5.29, 3.51, 16.1], [-5.35, 5.17, 17.86], [3.52, 7.05, 18.06], [0.03, 1.82, 19.73], [-5.23, 3.5, 19.73], [1.76, 5.28, 7.39], [0.0, 3.52, 7.4], [-0.0, 5.29, 9.11], [1.76, 3.52, 9.11], [1.76, 5.28, 10.87], [-0.0, 3.52, 10.89], [0.0, 5.28, 12.62], [1.76, 3.52, 12.62], [1.76, 5.28, 14.39], [0.0, 3.52, 14.39], [0.0, 5.27, 16.14], [-5.28, 7.05, 16.2], [1.82, 5.4, 17.86], [-0.08, 3.54, 17.88], [0.06, 5.28, 19.69], [-5.28, 7.05, 19.25], [-1.76, 1.76, 7.39], [0.0, 7.05, 7.4], [-3.52, 1.76, 9.11], [1.76, 7.05, 9.11], [-1.76, 1.76, 10.87], [-0.0, 7.05, 10.89], [-3.52, 1.76, 12.62], [1.76, 7.05, 12.62], [-1.76, 1.76, 14.39], [0.0, 7.05, 14.39], [-3.52, 1.76, 16.19], [1.77, 7.06, 16.1], [-1.65, 1.71, 17.86], [-0.02, 6.97, 17.88], [0.0, 8.81, 19.26], [1.7, 7.07, 19.72], [-1.77, 5.27, 32.64], [0.88, 6.15, 32.93], [0.88, 6.15, 30.07], [-1.77, 5.27, 30.01], [-1.77, 5.27, 27.3], [0.88, 6.15, 27.3], [0.87, 6.15, 24.55], [-1.77, 5.27, 24.56], [-1.77, 5.28, 21.79], [0.87, 6.15, 21.76], [-0.01, 8.79, 32.64], [-0.88, 2.63, 32.93], [-0.88, 2.63, 30.07], [-0.0, 8.79, 30.01], [-0.0, 8.79, 27.3], [-0.89, 2.63, 27.3], [-0.89, 2.63, 24.55], [-0.01, 8.79, 24.53], [-0.01, 8.79, 21.73], [-0.89, 2.64, 21.76], [-5.29, 7.03, 32.64], [-2.65, 7.91, 32.93], [-2.65, 7.91, 30.07], [-5.29, 7.03, 30.01], [-5.29, 7.03, 27.3], [-2.65, 7.91, 27.3], [-2.65, 7.91, 24.55], [-5.29, 7.03, 24.53], [-5.29, 7.03, 21.73], [-2.65, 7.91, 21.76], [-3.53, 10.55, 32.64], [-4.41, 4.39, 32.93], [-4.41, 4.39, 30.07], [-3.53, 10.56, 30.01], [-3.53, 10.55, 27.3], [-4.41, 4.39, 27.3], [-4.41, 4.39, 24.55], [3.52, 7.03, 24.56], [3.51, 7.04, 21.8], [-4.41, 4.39, 21.76]], "relaxed_positions_A": [[-1.76, 5.28, 7.39], [-3.52, 3.52, 7.4], [-3.52, 5.29, 9.11], [-1.76, 3.52, 9.11], [-1.76, 5.28, 10.87], [-3.52, 3.52, 10.89], [-3.52, 5.28, 12.62], [-1.76, 3.52, 12.62], [-1.76, 5.28, 14.39], [-3.52, 3.52, 14.39], [-3.53, 5.3, 16.15], [-1.78, 3.52, 16.15], [-1.76, 5.28, 17.98], [-3.51, 3.61, 17.89], [-3.56, 5.32, 19.71], [-1.8, 3.48, 19.72], [-1.76, 8.81, 7.39], [-3.52, 7.05, 7.4], [-3.52, 8.81, 9.11], [-1.76, 7.05, 9.11], [-1.76, 8.81, 10.87], [-3.52, 7.05, 10.89], [-3.52, 8.81, 12.62], [-1.76, 7.05, 12.62], [-1.76, 8.81, 14.39], [-3.52, 7.05, 14.39], [-3.53, 8.81, 16.11], [-1.75, 7.05, 16.15], [-1.88, 8.88, 17.87], [-3.44, 7.03, 17.89], [-3.54, 8.71, 19.77], [-1.72, 7.08, 19.72], [-5.28, 5.28, 7.39], [-7.05, 3.52, 7.4], [-0.0, 1.76, 9.11], [-5.29, 3.52, 9.11], [-5.29, 5.28, 10.87], [3.52, 7.05, 10.89], [0.0, 1.76, 12.62], [-5.28, 3.52, 12.62], [-5.28, 5.28, 14.39], [0.0, 0.0, 14.39], [0.01, 1.76, 16.11], [-5.29, 3.51, 16.11], [-5.35, 5.17, 17.87], [3.52, 7.04, 18.13], [0.02, 1.85, 19.78], [-5.19, 3.5, 19.78], [1.76, 5.28, 7.39], [0.0, 3.52, 7.4], [-0.0, 5.29, 9.11], [1.76, 3.52, 9.11], [1.76, 5.28, 10.87], [-0.0, 3.52, 10.89], [0.0, 5.28, 12.62], [1.76, 3.52, 12.62], [1.76, 5.28, 14.39], [0.0, 3.52, 14.39], [0.0, 5.27, 16.15], [-5.28, 7.05, 16.21], [1.83, 5.4, 17.87], [-0.09, 3.54, 17.89], [0.04, 5.24, 19.72], [-5.28, 7.04, 19.25], [-1.76, 1.76, 7.39], [0.0, 7.05, 7.4], [-3.52, 1.76, 9.11], [1.76, 7.05, 9.11], [-1.76, 1.76, 10.87], [-0.0, 7.05, 10.89], [-3.52, 1.76, 12.62], [1.76, 7.05, 12.62], [-1.76, 1.76, 14.39], [0.0, 7.05, 14.39], [-3.52, 1.76, 16.21], [1.77, 7.06, 16.11], [-1.64, 1.69, 17.87], [-0.02, 6.96, 17.89], [-0.0, 8.81, 19.25], [1.67, 7.06, 19.77], [-1.77, 5.28, 32.52], [0.88, 6.16, 32.81], [0.88, 6.16, 29.96], [-1.76, 5.28, 29.9], [-1.77, 5.28, 27.19], [0.88, 6.16, 27.19], [0.87, 6.15, 24.46], [-1.77, 5.28, 24.51], [-1.76, 5.28, 21.82], [0.86, 6.16, 21.74], [-0.0, 8.8, 32.52], [-0.88, 2.64, 32.81], [-0.88, 2.64, 29.96], [-0.0, 8.8, 29.9], [-0.0, 8.8, 27.19], [-0.88, 2.64, 27.19], [-0.89, 2.64, 24.46], [-0.0, 8.8, 24.46], [-0.0, 8.8, 21.69], [-0.88, 2.66, 21.74], [-5.29, 7.04, 32.52], [-2.65, 7.92, 32.81], [-2.65, 7.92, 29.96], [-5.29, 7.04, 29.9], [-5.29, 7.04, 27.19], [-2.65, 7.92, 27.19], [-2.64, 7.92, 24.46], [-5.29, 7.04, 24.46], [-5.29, 7.04, 21.69], [-2.65, 7.9, 21.74], [-3.53, 10.56, 32.52], [-4.41, 4.4, 32.81], [-4.41, 4.4, 29.96], [-3.53, 10.57, 29.9], [-3.53, 10.56, 27.19], [-4.41, 4.4, 27.19], [-4.4, 4.4, 24.46], [3.52, 7.04, 24.48], [3.52, 7.04, 21.75], [-4.39, 4.4, 21.74]], "largest_force_eV_per_A": 0.018}, "notes_on_the_results": {"known_limit": "Where our DFT code holds a lanthanide's 4f shell in the core, it uses pslibrary's PAW files with an added f projector. That projector was set by agreement with VASP, so a repeat in VASP isn't wholly independent. "}, "run_times": ["structure search with the learned potential PET-MAD and D3 (120 atoms): 176 s on 16 vCPUs (AMD EPYC).", "r²SCAN+rVV10 relaxation of a slab in our DFT code, 5 runs (40 to 120 atoms): 52 to 390 s each on 16 vCPUs (Intel Xeon).", "r²SCAN+rVV10 single point of a slab in our DFT code, 5 runs (40 to 120 atoms): 35 to 819 s each on 16 vCPUs (AMD EPYC, Intel Xeon)."]}